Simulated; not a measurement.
{"formula": "Cu2ZnSnS4", "space_group": "I-4", "property": "relaxed structure and ground state", "method": {"name": "r²SCAN+D4", "program": "dft", "in_general": "The crystal is relaxed with density functional theory in a plane-wave PAW code, using r²SCAN+D4, with spin. That is r²SCAN, a meta-GGA functional, with the D4 correction for dispersion forces. DFT starts from a learned potential's guess (PET-MAD or PET-OMat) where that lies near the starting structure, and from the starting structure too where the guess goes far. A few collinear magnetic orders are tried wherever a moment survives, and the relaxation keeps the starting symmetry unless such an order lowers it. All this is at 0 K, for perfectly ordered crystals, without zero-point energy, spin–orbit coupling or a Hubbard U. D4 adds an attraction between pairs of atoms, whose strength goes by their elements, their numbers of neighbours and their estimated charges, and a term for triples. For many elements the pairs' strength can change abruptly with the number of neighbours, which put steps of up to 40 meV per atom in the energies of their measured crystals as we scaled the cells. Such steps turned up with Be, Na, Mg, K, Ca, Cr, Mn, Fe, Co, Ni, Rb, Sr, Tc, Ru, Pd, In, Sn, Cs, Ba, Eu, Re, Os, Tl and Pb, though seldom with some of them. Smaller ones, of up to about 7 meV per atom, also turned up with some of the other elements, most often Mo and W."}, "notes": ["The dispersion term of r²SCAN+D4 can change abruptly with an atom's number of neighbours. As we scaled measured crystals' cells, this put steps of up to 7 meV per atom in the energies of some with Sn. We didn't check this crystal or its elements' references for such a step. One could make its cell and energy wrong."], "structure": {"cell": {"a": 5.391, "c": 10.779}, "sites": [["Cu", "2a", 0, 0, 0], ["Cu", "2c", 0, 0.5, 0.25], ["Zn", "2b", 0, 0, 0.5], ["Sn", "2d", 0, 0.5, 0.75], ["S", "8g", 0.242, 0.2647, 0.3792]], "relaxed_in": "r²SCAN+D4", "starting_structure": "a measured one from the Crystallography Open Database", "before_relaxation": {"space_group": "I-4", "cell": {"a": 5.434, "c": 10.85}, "sites": [["Cu", "2a", 0, 0, 0], ["Cu", "2c", 0, 0.5, 0.25], ["Zn", "2b", 0, 0, 0.5], ["Sn", "2d", 0, 0.5, 0.75], ["S", "8g", 0.2434, 0.2562, 0.3782]]}}, "values": {"volume_Å3_per_atom": 19.58, "density_g_per_cm3": 4.66, "formation_energy_eV_per_atom": -0.579, "band_gap_eV": 0.51, "least_direct_gap_eV": 0.51, "magnetic_order": "none"}, "measured": ["Measured at 293 K: a = 5.434 Å and c = 10.850 Å (Choubrac et al., Inorganic Chemistry, 2012; COD 4328658). The relaxed volume is 2.2% smaller. In the measured cell, the relaxed fractional coordinates put every atom within 0.05 Å of its measured place."], "notes_on_the_results": {"notes": ["Relaxed Cu₂ZnSnS₄: space group I-4, 8 atoms in the primitive cell, 19.58 Å³ per atom, 4.66 g/cm³", "Neighbours: Cu1 has 4 S at 2.29 Å [CuS₄ tetrahedron]. Cu2 has 4 S at 2.29 Å [CuS₄ tetrahedron, angles 105 to 112°]. Zn has 4 S at 2.33 Å [ZnS₄ tetrahedron]. Sn has 4 S at 2.43 Å [SnS₄ tetrahedron]. S has 2 Cu at 2.29 Å, 1 Zn at 2.33 Å and 1 Sn at 2.43 Å. The shortest Cu–Cu distance is 3.81 Å, Cu–Zn 3.81 Å, Cu–Sn 3.81 Å and Zn–Sn 3.81 Å.", "Formation energy: −0.579 eV per atom, from fcc Cu (space group Fm-3m), hcp Zn (space group P6_3/mmc), grey Sn (space group Fd-3m) and orthorhombic S₈ (space group Fddd).", "Magnetism: no moments survive from a start with parallel spins.", "Band gap (r²SCAN+D4): 0.51 eV, direct, at Γ."]}, "run_times": {"this_calculation": ["r²SCAN+D4 single point, 3 runs (8 atoms): from 9 s (75 k-points, spin-polarised) to 24 s (245 k-points) on 4 vCPUs (AMD EPYC), summing to 47 s.", "r²SCAN+D4 relaxation (8 atoms, 128 k-points, 5 steps): 17 s on 4 vCPUs (AMD EPYC).", "r²SCAN+D4 single point with band energies, 2 runs (8 atoms, 128 k-points): 6 s (bands at 3 k-points) and 17 s (bands at 126 k-points) on 4 vCPUs (AMD EPYC).", "Together these used 5.8 vCPU-minutes."]}}